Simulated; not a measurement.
{"formula": "RuGa2", "space_group": "Fddd", "property": "electric field gradients and quadrupole couplings", "method": {"name": "r²SCAN", "program": "dft", "known_error": "In our tests on 74 crystals, 83 quadrupole couplings of various elements lay typically 10% from the measured ones, and within 25% four times in five, though small ones can be far off."}, "notes": ["The gradients are for atoms at rest. Vzz is the tensor's principal value of largest size. A coupling is the size of eQVzz/h, for the isotope's tabulated quadrupole moment Q (Stone, IAEA, INDC(NDS)-0833, 2021).", "The remaining notes are on the crystal's structure and ground state.", "In an intermetallic compound, boride, carbide or silicide of a transition metal, the gap in r²SCAN can be too wide as well as too narrow."], "values": {"sites": {"Ru": {"Vzz_1e21_V_per_m2": -3.69, "asymmetry": 0.33, "isotope": "101Ru", "quadrupole_coupling_size_MHz": 41.0, "highest_NQR_line_MHz": 12.1}, "Ga": {"Vzz_1e21_V_per_m2": -7.17, "asymmetry": 0.12, "Vzz_axis": "at 19° to its shortest bond (to Ru)", "isotope": "69Ga", "quadrupole_coupling_size_MHz": 29.6, "highest_NQR_line_MHz": 14.9}}}, "structure": {"origin_choice": 2, "cell": {"a": 4.727, "b": 8.186, "c": 8.681}, "sites": [["Ru", "8a", 0.125, 0.125, 0.125], ["Ga", "16f", 0.125, 0.4554, 0.125]], "relaxed_in": "r²SCAN", "starting_structure": "a calculated one from the Materials Project"}, "ground_state": {"method": "r²SCAN", "program": "dft", "energy_above_hull_meV_per_atom": 0, "magnetic_order": "none"}, "notes_on_the_results": {"notes": ["By Löwdin's projections, Ga's p orbital along the axis of Vzz holds 0.78 electrons, and the two across it 0.67 each on average. These counts move charge from anions to cations, so they compare only between sites with like neighbours, and to about 0.03 electron. So small an imbalance says little about the gradient."]}, "run_times": {"this_property": ["r²SCAN single point with electric field gradients (6 atoms, 8×8×8 k-mesh): 5 s on 4 vCPUs (AMD EPYC).", "r²SCAN single point (6 atoms, 8×8×8 k-mesh): 7 s on 4 vCPUs (AMD EPYC).", "Together these used 48 vCPU-seconds."]}}